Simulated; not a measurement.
{"formula": "Ca3Ni8In4", "space_group": "P6_3mc", "property": "orbital make-up of the electronic states", "method": {"name": "r²SCAN, with Löwdin's projections of the states", "program": "our DFT code", "known_error": "In our tests on 61 crystals, our DFT code and VASP agreed within 0.05 eV on a centre and 1 point on a share nine times in ten, but another choice of orbitals often changes a share by 10 to 60% of itself, and typically moves a centre by 0.1 eV, or by 0.3 for an early metal's d and 0.7 for a metal's p."}, "notes": ["Our DFT code projects the states on free atoms' orbitals, made orthogonal by Löwdin's method, and our own script averages over energy, so counts and shares are approximate.", "A shell's centre is the mean energy of the middle 80% of its filled states, over all its element's atoms, and its marks are the means around their 10% and 90% points. Its count includes its share of the bonds, so a formally empty shell has one too.", "Energies are from the Fermi level, and states are counted down to −12 eV, or −17 for In 5s and In 5p. A shell may have gaps between its marks, so its centre is a mean and needn't be a level. Weight in a distant band can pull a mark far out, and the centre too.", "Densities of states are of both spins, and are converged to about 5%, except beside narrow peaks and in dips. Those at the Fermi level are averaged over about 0.1 eV, so beside a steep edge they take in its tail.", "The rest of the states lies in shells that aren't named, such as most elements' outer s, or in no orbital, as between the atoms. Most metals' empty p shells aren't projected on, so their neighbours' counts and shares take in part of that weight.", "The empty d shell of Ca is projected on for the shares, and not for the counts.", "The d shell of Ca is wide enough to take in part of the neighbours' states, so its weight at the Fermi level can be too high.", "These states are calculated without spin–orbit coupling, which would split In 5p."], "structure": {"cell": {"a": 8.918, "c": 7.466}, "sites": [["Ca", "6c", 0.4708, 0.5292, 0], ["Ni", "2a", 0, 0, 0.232], ["Ni", "2b", "1/3", "2/3", 0.3076], ["Ni", "6c", 0.0969, 0.9031, 0.9841], ["Ni", "6c", 0.159, 0.841, 0.6717], ["In", "2b", "1/3", "2/3", 0.6594], ["In", "6c", 0.1691, 0.8309, 0.3031]], "relaxed_in": "r²SCAN", "starting_structure": "a measured one from the Crystallography Open Database"}, "values": {"filled_shells": {"Ni 3d": {"electrons_per_atom": 8.9, "centre_eV": -1.66, "lower_mark_eV": -3.2, "upper_mark_eV": -0.6}, "In 5s": {"electrons_per_atom": 1.4, "centre_eV": -6.08, "lower_mark_eV": -8.0, "upper_mark_eV": -2.6}, "In 5p": {"electrons_per_atom": 2.7, "centre_eV": -2.75, "lower_mark_eV": -5.4, "upper_mark_eV": -0.7}}, "states_at_the_fermi_level_per_eV_per_atom": 0.66, "mean_states_per_eV_per_atom_in_ranges_from_the_fermi_level": {"−1.5 to 0 eV": 1.72, "−0.3 to 0 eV": 0.67, "0 to 0.3 eV": 0.65, "0 to 1.5 eV": 0.54}, "shares_at_the_fermi_level_percent": {"Ni 3d": 60, "In 5p": 21, "Ca 3d": 8, "In 5s": 2, "the rest": 9}, "states_at_the_fermi_level_per_eV_per_atom_of_its_element": {"Ca 3d": 0.27, "Ni 3d": 0.74, "In 5s": 0.051, "In 5p": 0.51}}, "ground_state": {"method": "r²SCAN", "program": "our DFT code", "energy_above_hull_meV_per_atom": 6, "magnetic_order": "none"}, "notes_on_the_results": {"notes": ["Within 1.5 eV of the Fermi level the density of states, per eV and atom and averaged over about 0.1 eV, is highest (2.86) at −1.05 eV. It stays above half of that from −2.18 to −0.58 eV, which reaches beyond those 1.5 eV. Within 1.5 eV of the Fermi level it is lowest (0.38) at the upper end of that range."]}, "run_times": {"this_property": ["Our DFT code, r²SCAN single point with density of states, 2 runs (30 atoms, 5×5×5 k-mesh, 9×9×9 k-mesh for the density of states): 2.9 to 3.2 min each on 16 vCPUs (AMD EPYC).", "Of these, the runs added for the analysis of the shells (methods run: r²SCAN) used 46 vCPU-minutes.", "Of these, the runs added for the analysis of the Fermi level (methods run: r²SCAN) used 51 vCPU-minutes.", "A calculation may also rest on runs that weren't added for it."]}}